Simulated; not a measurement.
{"formula": "ScInTe3", "space_group": "Cmc2_1", "property": "point defect", "of": {"defect": "N on Te's site", "site": ["Te", "4a", 0, 0.3964, 0.695]}, "method": {"name": "r²SCAN+rVV10 supercell at one k-point, searched from several starting structures in PBEsol, corrected for its size, and set against HSE06's band edges", "program": "VASP 6.6.1, with our DFT code for the band edges and the permittivity, and pydefect 0.10.1 for the correction", "known_error": "Twenty-four acceptors' levels were 0.26 eV from measured ones on average, and mostly too deep; formation energies were 0.5 eV off for Schottky and Frenkel pairs, nearly all in halides, and a like calculation of neutral oxygen vacancies was 0.8 eV off."}, "notes": ["N₂ is taken as no richer than at 1000 K and 1 bar, and all else is at 0 K.", "Only the nearest neighbours are listed, so longer bonds may be left out.", "The remaining notes are on the crystal's structure and ground state.", "Without spin–orbit coupling, a narrow gap in r²SCAN+rVV10 of a compound of Sb, Te, Hg or Tl can be too wide as well as too narrow.", "With spin–orbit coupling a gap in r²SCAN+rVV10 is usually too narrow, so it needn't be nearer the real one than the gap without."], "caution": "Some of these results are doubtful; see the notes after them.", "structure": {"cell": {"a": 4.281, "b": 21.829, "c": 7.065}, "sites": [["Sc", "4a", 0, 0.1675, 0], ["In", "4a", 0, 0.3809, 0.0804], ["Te", "4a", 0, 0.0582, 0.7542], ["Te", "4a", 0, 0.2683, 0.2816], ["Te", "4a", 0, 0.3964, 0.695]], "relaxed_in": "r²SCAN+rVV10", "starting_structure": "a calculated one from the Alexandria database"}, "values": {"host_band_gap_eV": 1.16, "stable_charges": [0, -1], "transition_levels": [{"charges": "0/-1", "above_valence_band_eV": 0.03, "below_conduction_band_eV": 1.13, "kind": "shallow acceptor"}], "formation_energy_with_fermi_level_at_valence_band_top_eV": {"0": 2.12, "-1": 2.15}, "formation_energy_with_fermi_level_in_mid_gap_eV": 1.56, "growth_for_these_energies": {"favours_the_defect": "most", "chemical_potentials_from_elements_at_0_K_eV": {"N": -1.03, "Te": -0.08}, "in_equilibrium_with": ["the phases into which the crystal would decompose, in its place", "N₂ gas at 1000 K and 1 bar", "solid Sc₂Te₃ from the Materials Project", "solid ScN from the Materials Project"]}}, "ground_state": {"method": "r²SCAN+rVV10", "program": "our DFT code", "energy_above_hull_meV_per_atom": 18, "magnetic_order": "none"}, "notes_on_the_results": {"notes": ["Charges from +1 to −1 were calculated, in a supercell of 50 atoms whose images lie 11.1 Å apart. There, at one mean-value k-point, away from Γ, VASP relaxed twelve defect structures with PBEsol, and then, with r²SCAN+rVV10, the best at each charge that the defect held. A relaxation stops, often at its first step in the second functional, once it is predicted to gain under 4 meV more in the first or 8 meV in the second, and that gain is counted. One that runs out of steps may have up to 50 meV left. The size correction (after Kumagai and Oba) uses a static permittivity of 9.3 to 18.2 by axis. Of three sites it is on the one that is lowest at a charge of −1, by 0.04 and 0.69 eV in PBEsol. Its other charges were started only there, and on another site its levels may differ.", "Aligned by the mean electrostatic potential, HSE06's valence-band top lies 0.19 eV below r²SCAN+rVV10's, and its conduction-band bottom 0.23 eV above r²SCAN+rVV10's, whose gap is 0.74 eV with the supercell's settings. These values leave out spin–orbit coupling, which narrows the ground state's gap by 0.27 eV. Unless it is said below, a deep level stays put while those edges move, so its depth changes by that edge's shift.", "The level (0/−1) is shallow: no deeper state of its hole was found by a search that began in PBEsol, and a hydrogen-like model with a calculated band mass of 0.44 free-electron masses binds it by roughly 0.029 eV.", "At a charge of −1, it has 2 Sc at 1.99 Å and 1 In at 2.14 Å, where Te had 1 In at 2.74 Å and 2 Sc at 2.90 Å, and lies 0.8 Å off the site.", "These energies put the crystal 18 meV per atom above its competing phases of other formulas, which is within the functional's error, so it is taken as level with them, which narrows the chemical potentials' range or fixes them.", "With the Fermi level at the valence-band top, the formation energy is 4.16 eV at a charge of +1. By these runs that charge is never stable, and in a larger cell the defect may not keep it."]}, "run_times": {"this_property": ["Our DFT code, r²SCAN single point, 2 runs (10 atoms): 9 s (36 k-points) and 17 s (120 k-points) on 4 vCPUs (AMD EPYC 9R45).", "Our DFT code, r²SCAN single point with band energies (10 atoms, 60 k-points, bands at 103 k-points): 14 s on 16 vCPUs (AMD EPYC).", "Our DFT code, r²SCAN single point with band energies, 2 runs (10 atoms): 17 s (60 k-points, bands at 16 k-points) and 19 s (80 k-points, bands at 4 k-points) on 4 vCPUs.", "Our DFT code, HSE06 single point (10 atoms, 80 k-points): 1.8 min on 32 vCPUs (AMD EPYC).", "Our DFT code, r²SCAN DFPT Γ-point phonons, permittivity and Born charges with their ground state (10 atoms, 60 k-points, 240-point k-mesh for the density and further k-points of its own for the field's response): 16 min on 4 vCPUs (Intel Xeon Platinum 8488C).", "pydefect, finite-size charge corrections, 11 runs: 2 to 3 s each on 4 vCPUs (AMD EPYC), summing to 24 s.", "Its runs, timed or not, include those on the perfect crystal, and any on an element, but not those behind its hull of competing phases."]}}